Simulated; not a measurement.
{"formula": "NiRh2Al3", "space_group": "P4/mmm", "property": "orbital make-up of the electronic states", "method": {"name": "r²SCAN, with Löwdin's projections of the states", "program": "our DFT code", "known_error": "In our tests on 61 crystals, our DFT code and VASP agreed within 0.05 eV on a centre and 1 point on a share nine times in ten, but another choice of orbitals often changes a share by 10 to 60% of itself, and typically moves a centre by 0.1 eV, or by 0.3 for an early metal's d and 0.7 for a metal's p."}, "notes": ["Our DFT code projects the states on free atoms' orbitals, made orthogonal by Löwdin's method, and our own script averages over energy, so counts and shares are approximate.", "A shell's centre is the mean energy of the middle 80% of its filled states, over all its element's atoms, and its marks are the means around their 10% and 90% points. Its count includes its share of the bonds, so a formally empty shell has one too.", "Energies are from the Fermi level, and states are counted down to −12 eV, or −17 for Al 3p. A shell may have gaps between its marks, so its centre is a mean and needn't be a level. Weight in a distant band can pull a mark far out, and the centre too.", "Densities of states are of both spins, and are converged to about 5%, except beside narrow peaks and in dips. Those at the Fermi level are averaged over about 0.1 eV, so beside a steep edge they take in its tail.", "The rest of the states lies in shells that aren't named, such as most elements' outer s, or in no orbital, as between the atoms. Most metals' empty p shells aren't projected on, so their neighbours' counts and shares take in part of that weight."], "structure": {"cell": {"a": 2.96, "c": 8.731}, "sites": [["Ni", "1a", 0, 0, 0], ["Rh", "2g", 0, 0, 0.3281], ["Al", "1d", 0.5, 0.5, 0.5], ["Al", "2h", 0.5, 0.5, 0.1564]], "relaxed_in": "r²SCAN", "starting_structure": "a calculated one from the Alexandria database"}, "values": {"filled_shells": {"Ni 3d": {"electrons_per_atom": 8.9, "centre_eV": -2.47, "lower_mark_eV": -4.1, "upper_mark_eV": -1.3}, "Rh 4d": {"electrons_per_atom": 8.5, "centre_eV": -3.51, "lower_mark_eV": -5.9, "upper_mark_eV": -1.8}, "Al 3p": {"electrons_per_atom": 2.2, "centre_eV": -4.71, "lower_mark_eV": -8.3, "upper_mark_eV": -1.5}}, "states_at_the_fermi_level_per_eV_per_atom": 0.43, "mean_states_per_eV_per_atom_in_ranges_from_the_fermi_level": {"−1.5 to 0 eV": 0.29, "−0.3 to 0 eV": 0.33, "0 to 0.3 eV": 0.4, "0 to 1.5 eV": 0.35}, "shares_at_the_fermi_level_percent": {"Rh 4d": 38, "Ni 3d": 29, "Al 3p": 25, "the rest": 9}, "states_at_the_fermi_level_per_eV_per_atom_of_its_element": {"Ni 3d": 0.74, "Rh 4d": 0.49, "Al 3p": 0.21}}, "ground_state": {"method": "r²SCAN", "program": "our DFT code", "energy_above_hull_meV_per_atom": 18, "magnetic_order": "none"}, "notes_on_the_results": {"notes": ["Within 1.5 eV of the Fermi level the density of states, per eV and atom and averaged over about 0.1 eV, is highest (0.49) at +0.50 eV. Within 1.5 eV of the Fermi level it is lowest (0.25) at −0.55 eV."]}, "run_times": {"this_property": ["Our DFT code, r²SCAN single point with density of states (6 atoms, 576 k-points, 3,872-point k-mesh for the density of states): 22 s on 4 vCPUs (AMD EPYC)."]}}